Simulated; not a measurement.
{"formula": "C18H20O2", "space_group": "P-1", "property": "Bader charges", "method": {"name": "r²SCAN+rVV10, with Bader's analysis of the density", "program": "our DFT code", "known_error": "In our tests on over 100 crystals, our DFT code's and VASP's mean charges of an element differed by 0.01 e in the median, and by about 0.3 e at most, in perchlorates, where our DFT code's match a calculation with all the electrons."}, "notes": ["Sites are numbered by element in the order of the structure's list, and are given only where an element's atoms differ by 0.05 e or more.", "A Bader charge is not an oxidation state: in a salt it's usually smaller, and in an alloy it also counts how the atoms share the space.", "Our own script averages the atoms' charges, and gives any maximum of the density on a bond between two like atoms of a non-metal or metalloid to those atoms.", "The remaining notes are on the crystal's structure and ground state.", "In a crystal of molecules, the gap in r²SCAN+rVV10 was typically 35 to 45% narrower than by G₀W₀ in our tests."], "values": {"mean_charges_e": {"C": 0.04, "H": 0.08, "O": -1.21}, "charges_of_unlike_sites_e": {"C1": 0.02, "C2": 0.48, "C3": 0.02, "C4": -0.04, "C5": -0.04, "C6": -0.04, "C7": -0.01, "C8": -0.02, "C9": 0.02, "C10": 0.08, "C11": -0.02, "C12": -0.02, "C13": 0.54, "C14": -0.05, "C15": 0.02, "C16": 0.01, "C17": -0.09, "C18": -0.06, "H1": -0.01, "H2": 0.06, "H3": 0.04, "H4": 0.61, "H5": 0.0, "H6": 0.01, "H7": -0.02, "H8": -0.02, "H9": 0.0, "H10": 0.04, "H11": 0.64, "H12": 0.05, "H13": -0.01, "H14": 0.06, "H15": 0.01, "H16": 0.09, "H17": 0.05, "H18": -0.01, "H19": 0.03, "H20": 0.0}, "mean_basin_volumes_Å3": {"C": 9.5, "H": 6.1, "O": 16.9}}, "structure": {"cell": {"a": 6.122, "b": 10.753, "c": 11.197, "alpha": 101.13, "beta": 104.16, "gamma": 103.27}, "sites": [["C", "2i", 0.0374, 0.234, 0.0777], ["C", "2i", 0.0506, 0.3791, 0.6078], ["C", "2i", 0.065, 0.3248, 0.9898], ["C", "2i", 0.0703, 0.9454, 0.7683], ["C", "2i", 0.0882, 0.4396, 0.3136], ["C", "2i", 0.1127, 0.0347, 0.6957], ["C", "2i", 0.1287, 0.5607, 0.3992], ["C", "2i", 0.1275, 0.6233, 0.7814], ["C", "2i", 0.1568, 0.712, 0.1234], ["C", "2i", 0.1711, 0.761, 0.8694], ["C", "2i", 0.209, 0.8609, 0.7903], ["C", "2i", 0.2674, 0.4395, 0.7002], ["C", "2i", 0.2987, 0.0426, 0.6436], ["C", "2i", 0.3032, 0.5598, 0.7859], ["C", "2i", 0.3714, 0.7114, 0.0777], ["C", "2i", 0.3925, 0.7994, 0.9867], ["C", "2i", 0.3928, 0.8693, 0.7354], ["C", "2i", 0.4395, 0.9585, 0.6638], ["H", "2i", 0.0068, 0.1318, 0.0235], ["H", "2i", 0.0018, 0.0992, 0.6797], ["H", "2i", 0.0754, 0.0569, 0.1925], ["H", "2i", 0.1286, 0.7728, 0.5384], ["H", "2i", 0.1015, 0.4276, 0.044], ["H", "2i", 0.1366, 0.6445, 0.184], ["H", "2i", 0.1833, 0.8117, 0.1823], ["H", "2i", 0.2001, 0.2584, 0.1561], ["H", "2i", 0.2161, 0.3196, 0.9555], ["H", "2i", 0.2288, 0.393, 0.3231], ["H", "2i", 0.2279, 0.1726, 0.5563], ["H", "2i", 0.2975, 0.6075, 0.4723], ["H", "2i", 0.3577, 0.6095, 0.0306], ["H", "2i", 0.4073, 0.3927, 0.7047], ["H", "2i", 0.4171, 0.9017, 0.0383], ["H", "2i", 0.4204, 0.0383, 0.3799], ["H", "2i", 0.4735, 0.6037, 0.8574], ["H", "2i", 0.4501, 0.1982, 0.0434], ["H", "2i", 0.5013, 0.803, 0.7477], ["H", "2i", 0.4683, 0.2535, 0.8413], ["O", "2i", 0.0249, 0.261, 0.526], ["O", "2i", 0.3519, 0.1292, 0.5748]], "relaxed_in": "r²SCAN+rVV10", "starting_structure": "a measured one from the Crystallography Open Database"}, "ground_state": {"method": "r²SCAN+rVV10", "program": "our DFT code", "energy_above_hull_meV_per_atom": 132, "magnetic_order": "none"}, "notes_on_the_results": {"notes": ["The basins leave out 2% of the cell, where the density is under 0.001 electrons per bohr³."]}, "run_times": {"this_property": ["Our DFT code, r²SCAN+rVV10 single point with Bader charges (80 atoms, 72 k-points): 51 s on 16 vCPUs (Intel Xeon)."]}}